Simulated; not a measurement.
{"formula": "Bi7O5F11", "space_group": "C2", "property": "the gap and the moments in a hybrid functional", "method": {"name": "a hybrid functional, starting from the crystal as relaxed in r²SCAN", "program": "dft", "settings": {"hybrid": "B3LYP"}, "run_in": "B3LYP", "as_run": ["The DFT code calculated the crystal as relaxed in r²SCAN, with no atom moved, in B3LYP, which has 20% exact exchange at every range, with parameters fitted to molecules."], "in_general": "Bands and any moments are made self-consistent in the hybrid from the ground state's magnetic order, with atoms held and without spin–orbit coupling. The less a crystal screens, the more exact exchange it needs. In our tests against 125 nonmagnetic solids' measured gaps, HSE06 was mostly nearer where PBE0 gave under 5 eV, which averaged 0.5 too wide. PBE0 was nearer above. Beyond 6.5 eV both fell short. The DFT code gives the levels and the moments, and our own scripts find the band edges among them.", "caveats": ["Spin–orbit coupling, which is left out, may narrow this gap. In our tests on 266 insulators with bismuth, pooled over methods from PBE and r²SCAN to hybrids and G₀W₀, it took 0.45 eV off the gap in the median, and up to 1.7."]}, "notes": ["The DFT code calculated the crystal as relaxed in r²SCAN, with no atom moved, in B3LYP, which has 20% exact exchange at every range, with parameters fitted to molecules."], "values": {"band_gap_by_B3LYP_in_eV": 5.69}, "structure": {"cell": {"a": 13.547, "b": 5.536, "c": 9.178, "beta": 95.73}, "sites": [["Bi", "2a", 0, 0, 0], ["Bi", "4c", 0.0693, 0.6078, 0.7119], ["Bi", "4c", 0.1251, 0.0232, 0.4206], ["Bi", "4c", 0.193, 0.5953, 0.1392], ["O", "2b", 0, 0.8096, 0.5], ["O", "4c", 0.0573, 0.8233, 0.2257], ["O", "4c", 0.107, 0.7295, 0.9499], ["F", "2b", 0, 0.3037, 0.5], ["F", "4c", 0.0578, 0.3321, 0.2169], ["F", "4c", 0.1418, 0.972, 0.6918], ["F", "4c", 0.179, 0.2434, 0.981], ["F", "4c", 0.1894, 0.6587, 0.4643], ["F", "4c", 0.2439, 0.9671, 0.2419]], "relaxed_in": "r²SCAN", "starting_structure": "a measured one from the Crystallography Open Database"}, "notes_on_the_results": {"notes": ["Band gap (B3LYP): 5.69 eV, indirect, from a point near k = (0, 0.35, 0.5) to the zone-boundary point k = (1, 0, 0). The least direct gap is 5.71 eV, at the zone-boundary point k = (1, 0, 0). Spin–orbit coupling, which is left out, may narrow this gap. In our tests on 266 insulators with bismuth, pooled over methods from PBE and r²SCAN to hybrids and G₀W₀, it took 0.45 eV off the gap in the median, and up to 1.7. r²SCAN's own gap is 4.53 eV, and its least direct gap is 4.55 eV. Here k is in the reciprocal axes of the conventional cell."]}, "run_times": {"this_calculation": ["B3LYP single point with band energies (23 atoms, 24 k-points, bands at 6 k-points): 60 s on 16 vCPUs (AMD EPYC)."]}}